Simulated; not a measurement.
{"formula": "FeNi2", "space_group": "C2/m", "property": "magnetocrystalline anisotropy and orbital moments", "method": {"name": "r²SCAN with spin–orbit coupling, in the projected form, by second variation, summed by tetrahedra", "program": "dft", "known_error": "On 20 ferromagnetic metals in our tests, given their measured structures and orders, it had the measured easy direction for 16 and the anisotropy constant within a factor of two for 10, but another order can reverse its sign. r²SCAN has no unique form for spins that can tilt. On 60 random magnets with small cells, in the DFT code but with smearing, older PAW data and coarser k-meshes, the spin–orbit part in its multicollinear form, which we trust less, differed from the projected form's by a median of 21%, and had the other sign for 6. In the projected form, second variation came within 10% of self-consistent runs for 56 of the 58 of those that had both."}, "notes": ["The anisotropy field is 2K/M, the magnetic hardness is √(K/μ₀M²), and the bound on the energy product is for a coercivity as large as that field.", "The anisotropy is for 0 K, and includes the dipolar energy. We haven't tested the orbital moments against measurements.", "An element's sites are numbered as they come in the structure.", "The remaining notes are on the crystal's structure and ground state.", "r²SCAN puts the magnetic metals Cr, Fe and Co too low in energy beside many of their compounds, so one that has been made can seem unstable, most of all where that element is among its competing phases.", "r²SCAN can give a metal moments that are too large, or that the real one lacks, and can choose the wrong order."], "structure": {"cell": {"a": 8.005, "b": 3.504, "c": 5.002, "beta": 109.93}, "sites": [["Fe", "4i", 0.1669, 0, 0.0943], ["Ni", "4i", 0.1666, 0, 0.5876], ["Ni", "4i", 0.4984, 0, 0.2494]], "relaxed_in": "r²SCAN", "starting_structure": "a calculated one from the Alexandria database"}, "values": {"anisotropy_constant_MJ_per_m3": 0.25, "anisotropy_energy_meV_per_magnetic_atom": 0.017, "easy_axis": "b", "hard_axis": "[1 0 0.54]", "direction_is_clear_of_the_k_point_error": true, "anisotropy_field_T": 0.4, "magnetic_hardness_parameter": 0.36, "bound_on_the_energy_product_kJ_per_m3": 366, "spin_magnetisation_T": 1.56, "orbital_moments_μB": {"spins along b": {"Fe": 0.053, "Ni1": 0.051, "Ni2": 0.052}, "spins along c": {"Fe": 0.056, "Ni1": 0.047, "Ni2": 0.05}}}, "measured": ["Measured on FeNi2 (alloy, Fm-3m): saturation moment per atom 1.444 μB (2 K, SQUID)."], "ground_state": {"method": "r²SCAN", "program": "dft", "energy_above_hull_meV_per_atom": 62, "magnetic_order": "ferromagnetic"}, "notes_on_the_results": {"notes": ["Spin–orbit coupling is added to the collinear state by second variation. In r²SCAN the spin moments within atomic spheres are Fe 3.05, Ni1 0.80, Ni2 0.79 μB. The magnetic atoms are taken to be those of Fe, Ni1 and Ni2.", "The easiest direction is b. Spins along c cost 0.0169 meV per magnetic atom more, and along [1 0 0.54], the hardest, 0.0608. The barrier between the first two is K = 0.246 MJ/m³, to within about 0.021 from the k-points and how they are summed.", "In meV per magnetic atom, the energy along c less that along b is made of +0.0095 from spin–orbit coupling in second variation with smearing, +0.0014 from removing the smearing and +0.0059 from the dipolar fields between the atoms (without a sample's shape). Half the change in each element's spin–orbit energy is Fe −0.0060, Ni +0.0154. That splits what two elements cause together equally between them, and would add up to the first part if second order were exact.", "Orbital moments are means over a site's atoms, projected on orthogonalised (Löwdin) atomic orbitals, in second variation, and positive where parallel to the atom's spin.", "The dipolar part is summed over the spin density of the run without spin–orbit coupling. It leaves out each atom's field on itself, taking an atom to be all the points that lie nearest to it.", "In its projected form, r²SCAN sees the spin density only along the direction that is being tested, so a tilt of the spins away from that direction has no exchange field.", "The finest k-mesh has 4,608 points. The directions' energies are summed on it by tetrahedra, which have no smearing but converge more slowly with the k-mesh. The density, the spin and orbital moments and the elements' shares have a Gaussian smearing of 0.1 eV. The PAW data and the cutoff, of 561 eV, are the defaults of the DFT code.", "The remaining notes are on the crystal's structure and ground state.", "Another structure of this formula, one from Alexandria in space group I4_1/amd, lies 46 meV per atom below the crystal."]}, "run_times": {"this_property": ["r²SCAN single point (6 atoms, 576 k-points, spin-polarised): 30 s on 4 vCPUs (Intel Xeon).", "NumPy and SciPy, dipolar sum over the spin density: 3 s on 4 vCPUs (Intel Xeon).", "r²SCAN single point with force-theorem magnetic anisotropy, continued from the converged state (6 atoms, 576 k-points, 4,608-point k-mesh for the non-self-consistent bands, spin-polarised): 6.5 min on 4 vCPUs (Intel Xeon).", "Together these used 28 vCPU-minutes."]}}